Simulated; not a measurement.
{"formula": "MgZn3Se4", "space_group": "P-43m", "property": "point defect", "of": {"defect": "interstitial H"}, "method": {"name": "DD-RSH-CAM supercell at one k-point, with the atoms relaxed from where r²SCAN left them after a search in PBEsol, and corrected for its size, with r²SCAN's changes of energy in a larger supercell of 96 atoms", "program": "VASP 6.6.1, with our DFT code for the band gap and the permittivities, and pydefect 0.10.1 for the correction", "known_error": "Hydrogen's levels were 0.13 eV from measured ones on average in eight semiconductors; those tests had no larger supercell and no relaxation in the hybrid."}, "notes": ["Only its likeliest places were calculated, so a lower one may have been missed. Only the nearest neighbours are listed, so longer bonds may be left out.", "The remaining notes are on the crystal's structure and ground state.", "The gap in r²SCAN is typically 20 to 30% too narrow, by our tests."], "caution": "Some of these results are doubtful; see the notes after them.", "structure": {"cell": {"a": 5.738}, "sites": [["Mg", "1a", 0, 0, 0], ["Zn", "3c", 0, 0.5, 0.5], ["Se", "4e", 0.2562, 0.2562, 0.2562]], "relaxed_in": "r²SCAN", "starting_structure": "an ordered model of a disordered alloy, made by putting other elements into a structure from the Materials Project or the Crystallography Open Database and relaxing it with the learned potential PET-OMat"}, "values": {"host_band_gap_eV": 3.34, "stable_charges": [1, -1], "transition_levels": [{"charges": "+1/-1", "above_valence_band_eV": 2.23, "below_conduction_band_eV": 1.1}]}, "ground_state": {"method": "r²SCAN", "program": "our DFT code", "energy_above_hull_meV_per_atom": 14, "magnetic_order": "none"}, "notes_on_the_results": {"notes": ["Charges from +1 to −1 were calculated, in a supercell of 48 atoms whose images lie 9.9 Å apart. There, at one mean-value k-point, away from Γ, VASP relaxed 13 defect structures with PBEsol, and then, with r²SCAN, the best at each charge that the defect held. A relaxation stops, often at its first step in the second functional, once it is predicted to gain under 4 meV more in the first or 8 meV in the second, and that gain is counted. One that runs out of steps may have up to 50 meV left. The size correction (after Kumagai and Oba) uses a static permittivity of 8.8.", "VASP then relaxed the perfect cell and four of the defect's structures in DD-RSH-CAM, on the same lattice. The perfect cell's atoms moved by up to 0.03 Å, which gained 0.05 eV, and the defect's structures were given the same moves beforehand. The valence-band top is the perfect cell's highest level, moved by r²SCAN's step from its k-point to the true top. The gap of 3.34 eV is DD-RSH-CAM's by our DFT code on r²SCAN's structure, less the 0.01 eV by which relaxing narrowed it at the cell's k-point. DD-RSH-CAM's share of exact exchange falls from 100% at short range to 17% at long range, which is the inverse of the crystal's electronic permittivity, and is half way between at 0.4 Å.", "With r²SCAN, VASP also relaxed the states that are stable or nearly so in a larger supercell, of 96 atoms whose images lie 14.1 Å apart, and corrected them likewise. That changed their energies by −0.02 eV at +1, −0.07 eV at 0 and −0.01 eV at −1. DD-RSH-CAM wasn't run in that cell, and its energies at those charges are given the same changes.", "As the Fermi level rises through the gap, the defect's charge goes from +1 to −1. (+1/−1) lies 2.23 eV above the valence-band top and 1.10 eV below the conduction-band bottom. It takes more than one electron at once (negative U), and there the charge 0 lies 0.55 eV higher.", "Counting from the valence-band top, the study from r²SCAN's energies, in HSE06's gap of 2.6 eV, has (+1/−1) at 1.73 eV. That puts (+1/−1) 0.90 eV below HSE06's conduction-band bottom.", "At a charge of +1, it has 1 Se at 1.47 Å, and one Zn atom has moved 0.7 Å away from it. At a charge of −1, it has 1 Zn at 1.70 Å and 1 Mg at 1.95 Å, and one Zn atom has moved 0.9 Å towards it.", "The defect's own relaxation in DD-RSH-CAM gained 0.06 eV at +1, 0.10 eV at 0 and 0.08 eV at −1.", "From H₂ gas at 1000 K and 1 bar, whatever else that would form, H⁺ costs 0.12 eV with the Fermi level at the valence-band top.", "Another form of this crystal is 2 meV per atom lower, so this one may be unstable to a distortion that this supercell can't hold."]}, "run_times": {"this_property": ["Our DFT code, r²SCAN DFPT permittivity and Born charges with their ground state (8 atoms, 5×5×5 k-mesh, further k-points of its own for the field's response): 28 s on 4 vCPUs (AMD EPYC).", "Our DFT code, RPA@r²SCAN dielectric matrix at one q-point with its ground state (8 atoms, 4 k-points, 788 empty bands, 150 eV screening cutoff): 9 s on 16 vCPUs (AMD EPYC).", "Our DFT code, DD-RSH-CAM single point (8 atoms, 54 k-points): 20 s on 16 vCPUs (AMD EPYC).", "Our DFT code, r²SCAN single point (8 atoms, 54 k-points): 3 s on 4 vCPUs (AMD EPYC 9R45).", "Our DFT code, HSE06 single point (8 atoms, 54 k-points): 18 s on 16 vCPUs (AMD EPYC).", "Our DFT code, r²SCAN single point with band energies (8 atoms, 5×5×5 k-mesh, bands at 4 k-points): 8 s on 4 vCPUs (AMD EPYC).", "Our DFT code, r²SCAN DFPT Γ-point phonons, permittivity and Born charges with their ground state (8 atoms, 5×5×5 k-mesh, further k-points of its own for the field's response): 76 s on 4 vCPUs (Intel Xeon 6975P-C).", "pydefect, finite-size charge corrections, 22 runs: 1 to 4 s each on 4 vCPUs, summing to 47 s.", "Its runs, timed or not, include those on the perfect crystal, and the semilocal search for the defect's structures."]}}